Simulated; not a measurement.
{"formula": "Ce2Pa2O7", "space_group": "Fd-3m", "property": "refractive index and optical absorption", "method": {"name": "r²SCAN by independent particles, moved to HSE06's gap, without excitons, local fields, phonons or spin–orbit coupling", "program": "dft", "known_error": "We have no test on magnets, and in our tests on 54 other crystals with direct gaps over 1.2 eV, it missed the refractive index measured below the gap by 3% on average."}, "notes": ["Spin–orbit coupling, which is left out, splits a partly filled f shell, and may change the gap and this spectrum markedly.", "The onsets share the error of HSE06's gap. We have no test on such magnets, and in our tests on 44 magnetic insulators of 3d metals HSE06 missed the measured gap by 0.7 eV on average.", "The remaining notes are on the crystal's structure and ground state.", "Few compounds of Pa have been made, so a missing competing phase is likelier than usual.", "r²SCAN leaves the 4f electron of trivalent Ce at the Fermi level, which can make an insulator a metal. A partly filled 4f shell has several states in r²SCAN, and a calculation can end in one that is up to 0.1 eV per atom above the lowest.", "The ground state's two gaps alone don't show whether spin–orbit coupling has inverted the bands.", "Beside the open 4f shell of trivalent Ce, Eu or Yb, the gap in r²SCAN usually opens at the 4f levels, and was 4 to 8 times too narrow in our tests on five oxides.", "With spin–orbit coupling a gap in r²SCAN is usually too narrow, unless the bands are inverted, so it needn't be nearer the real one than the gap without.", "r²SCAN can choose the wrong magnetic order, or give one to a crystal that really has none."], "caution": "Some of these results are doubtful; see the notes after them.", "values": {"refractive_index_at_long_wavelengths": 2.9, "electronic_permittivity": 8.4, "refractive_index_at_589_nm": 1.7, "abbe_number": null, "onset_of_direct_absorption_at_1_per_μm_eV": 0.95, "onset_of_direct_absorption_at_10_per_μm_eV": 1.05, "direct_absorption_at_589_nm_per_μm": 28, "efficiency_of_an_ideal_solar_cell_0.5_μm_thick_by_direct_absorption_percent": 28.7}, "structure": {"origin_choice": 2, "cell": {"a": 11.035}, "sites": [["Ce", "16c", 0, 0, 0], ["Pa", "16d", 0.5, 0.5, 0.5], ["O", "8a", 0.125, 0.125, 0.125], ["O", "48f", 0.3976, 0.125, 0.125]], "relaxed_in": "r²SCAN", "starting_structure": "a calculated one from the Alexandria database"}, "ground_state": {"method": "r²SCAN", "program": "dft", "energy_above_hull_meV_per_atom": 3, "magnetic_order": "antiferromagnetic"}, "notes_on_the_results": {"notes": ["Every transition is moved up by 0.52 eV, which makes the least direct gap 0.91 eV, as in HSE06. That is also its band gap, to within 0.02 eV.", "The transition across r²SCAN's least direct gap, at Γ, is forbidden or nearly so: its Kane energy 2|p|²/m is under 0.01 eV. No transition at that point up to 3.0 eV higher has a mean Kane energy of 1 eV.", "The polarisations' onsets lie close together: their spread, from where one reaches 1 per μm to where all do, is 0.03 eV.", "Up to 8 eV, the mean ε₂, smoothed by 0.1 eV, has peaks of 8.5 at 1.4 eV, 1.5 at 3.6 eV, 0.83 at 4.5 eV and 5.5 at 6.4 eV.", "Light of 589 nm lies above the direct gap, so the index there is the real part of a complex one, which we haven't tested and which can change fast with the wavelength. The mean index doesn't rise from 656 nm to 486, where it is 1.90 and 1.80, so it has no Abbe number.", "Sunlight (AM1.5G) offers 52.1 mA/cm² above the band gap of 0.90 eV, of which a film 500 nm thick on a mirror, with no reflection at its front, absorbs 51.1. With only the radiative loss of a perfect absorber with that gap, a film's efficiency would be 28.7%. That is as uncertain as the absorption near the edge.", "The shift exceeds the gap that it corrects, so the strength of the absorption near the edge is uncertain. Where that absorption is strong, the index is uncertain too, even at long wavelengths. In a magnet one shift for all transitions is crude, and those within an ion's own shell, which colour many such crystals, are missing. Its magnetic order, with its orbitals, has less symmetry than the given structure, and so adds to any difference between polarisations. Domains, or warmth, would average that part out. With Pa, spin–orbit coupling could lower the edge by anything from almost nothing to about 1.2 eV, and no value from this spectrum is corrected for that. If p, d or f levels of Pa form a band edge, spin–orbit coupling mixes them, which can brighten a weak or forbidden transition, though not one that parity forbids. r²SCAN misplaces the f levels of Ce and Pa, so the transitions from or to them are unreliable.", "The order of its spins splits polarisations that the given structure makes alike, so the spread of the onsets is unsure, and the birefringence may owe something to that order."]}, "run_times": {"this_property": ["HSE06 single point with band energies, 3 runs (22 atoms, 3×3×3 k-mesh, spin-polarised): from 11 min (bands at 1 k-point) to 19 min (bands at 6 k-points) on 16 vCPUs (Intel Xeon), summing to 44 min.", "PBEsol+U single point, 2 runs (22 atoms, 2×2×2 k-mesh, spin-polarised): 55 s to 6.0 min each on 4 vCPUs (Intel Xeon).", "PBEsol+U search for the lowest filling of the orbitals (22 atoms, 2×2×2 k-mesh, spin-polarised, light settings): 18 min on 16 vCPUs (Intel Xeon).", "r²SCAN single point with independent-particle optics, 2 runs (22 atoms, 5×5×5 k-mesh, spin-polarised): 2.0 min (1 k-point for the optics, 122 empty bands) and 23 min (166 empty bands, k·p interpolation between the k-points) on 16 vCPUs (Intel Xeon).", "Together these used 24 vCPU-hours."]}}